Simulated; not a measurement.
{"property": "core-level binding energies and their shifts (XPS)", "surface": "Si(100)-(2×1), with one H on each dimer atom", "species": "CF3COOH (trifluoroacetic acid), after a reaction on the surface. 1 of its O is bonded to 1 Si of the surface; 1 of its C is bonded to 1 Si of the surface. It has gone into one of the slab's bonds. Within the slab 1 Si–Si bond opened.", "structure_from": "r²SCAN+rVV10 in our DFT code relaxed it, after a search with a learned potential. That search was for the whole adsorbate and met this product on the way, so other products may lie lower, and the barrier to it wasn't calculated. In that functional it lies at -1.09 eV from the clean slab and the free adsorbate.", "series": ["Core levels of the products of the adsorption of the carboxylic acids, RCOOH, on Si(100)-(2×1), with one H on each dimer atom, changing the group R", "Core levels of the products of the adsorption of CF3COOH on H-ended (100) faces, changing the semiconductor", "Core levels of the products of the adsorption of CF3COOH on the metals, nitrides and oxides that meet in selective deposition, changing the surface", "Core levels of the products of the adsorption of CF3COOH on Si(100), changing how the surface is ended"], "slab": "The slab was cut from the bulk crystal, with 7 atomic layers and an H-capped back. The lowest 2 layers and their H are held. Here its cell has 56 Si, 25 H, 2 O, 2 C and 3 F in all, on 1.18 nm², which makes 0.85 of the added species per nm². This is the flat monohydride, whereas a wafer that was last cleaned in HF is rougher and richer in H.", "definition": "A binding energy is the energy that takes one electron out of that atom's core shell, with the other electrons relaxed and the nuclei held, as in the main line of an X-ray photoelectron spectrum (XPS). It counts from the clean face's vacuum level, with the substrate's own lines held where they are on the clean face, as spectra are aligned in practice. A measured spectrum counts from the sample's Fermi level, and so lies several eV lower, so it's the distances between the lines here, the substrate's included, that compare with one. A shift is this line less the other, so that a positive one is a higher binding energy. Its initial-state part is the change in the depth of the shell's Kohn–Sham level without a hole, and its final-state part is the rest, which is negative where the hole is better screened. Satellites, multiplets and vibrations are left out.", "method": "Plane-wave PAW DFT in VASP 6.6.1, in r²SCAN, HSE06 and PBEsol, all on that one structure, with a cutoff of 450 eV, real-space projectors, Gaussian smearing of 0.05 eV, a shifted 2×2 mesh, and the Coulomb kernel cut off across the vacuum. The PAW files are Si_GW, H, O, C and F. Each energy is the difference of two self-consistent total energies, with and without the hole (ΔSCF). The hole is spherical and has no spin, and the rest of the core is frozen. The runs have no spin. The electron leaves the slab. Our own classical correction turns the thin slab, with a hole in every cell, into a thick solid with one hole. It treats the hole as a charge in a layered dielectric (after Komsa and Pasquarello, Phys. Rev. Lett. 110, 095505, 2013), whose permittivity is the slab's own answer to a field in r²SCAN. With a hole the bands' fillings are held, with few or no empty bands, so VASP's warnings of too few bands and of their order are expected. The energy is minimised until a step gains under 3 meV, or for at most 16 steps (twice, if those still gain over 30), in PBEsol from the ground state's orbitals, and then in each other functional from the last one's. That aims at the state which grows out of the ground state, though where the hole pulls an empty level down, electrons can drift into it. HSE06 took one point of that mesh, plus r²SCAN's change from there to the whole mesh. Charges are Bader's, from critic2, and count the hole's own. They're only a rough guide to a shift, since a hole makes its atom's basin swell, and the border between two atoms of one element moves easily. So a species' gain of Bader electrons overstates what the hole draws from the slab, most of all where its atom is bonded to the surface. A bond here is a distance within about 0.4 Å of the sum of two covalent radii.", "scale": "The calculation gives only differences, so each functional is made to match one measured line of each element, which no shift depends on: O 1s at 539.9 eV in H2O gas (as given by Ozaki et al., 2016); C 1s at 290.84 eV in CH4 gas (as given by Wang and Chong, 2025); F 1s at 694.31 eV in HF gas (as given by Beach, 1985); Si 2p3/2 at 107.1 eV in SiH4 gas (our estimate from the 107.3 eV that Ozaki et al., 2016 give for Si 2p, which we take for the doublet's centre).", "known_errors": "Our lab check was on bare and ended faces of Si, Ge, diamond and SiC, small organic molecules on Si and Ge, and bare III–V faces. r²SCAN missed 31 measured shifts between two lines of one element in one sample by 0.12 eV on average, or 25% of their mean size (HSE06 by 0.12 eV and PBEsol by 0.14 eV), and by 0.6 at most, and had the right sign in 24 of the 25 of 0.2 eV or more. It missed 6 distances between lines of unlike elements by 0.17 eV on average, or 0.06% (HSE06 by 0.16 eV and PBEsol by 0.24 eV), and by 0.3 at most. In a change of those from one species or surface to another it missed by 0.23 eV, or 25% of the changes' mean size. That met our own marks. On the molecules by which we chose the PAW files, r²SCAN's shifts differed on average from those of all-electron PySCF, whose whole core relaxes, by 0.03 eV for O (2%; 8 molecules; 0.05 eV in the final-state part alone), 0.05 eV for C (1%; 10 molecules; 0.03 eV in the final-state part alone), 0.03 eV for F (3%; 8 molecules; 0.01 eV in the final-state part alone) and 0.18 eV for Si (7%; 6 molecules; 0.11 eV in the final-state part alone). In tests on a few insulators and semiconductors, a line moved by 0.03 eV on average and 0.16 at most with the holes twice as far apart, at the same coverage (21 holes, in PBEsol); by 0.03 eV on average and 0.10 at most with a thicker slab (9 holes, in PBEsol); by 0.01 eV on average and 0.08 at most with a finer k-mesh (15 holes, in PBEsol); by 0.03 eV on average and 0.13 at most with a cutoff of 600 eV and exact projectors (9 holes, in r²SCAN). No shift of a surface species from a free molecule was checked against measurements, and such a one also has the error of the face's vacuum level. The lines are for this coverage, and include the field of the species in the other cells. In three PBEsol tests outside metals, a quarter of the coverage moved a line by 0.14 to 0.37 eV, or 14 to 27% of the species' change to the vacuum level. A line also depends on its structure: bonds 0.02 Å shorter moved one molecule's Hf 4f by 0.22 eV.", "substrate": {"about": "Its own lines are of a hole on one atom near the clean slab's middle, which is only 4 Å under its outermost atoms, moved by their initial-state shifts to the mean of that element's atoms there.", "binding_energy_eV": {"Si 2p3/2": {"r²SCAN": 103.85, "HSE06": 103.91, "PBEsol": 103.99}}, "standard_deviation_of_those_atoms'_levels_in_r²SCAN_eV": {"Si": 0.17}, "electronic_permittivity_in_the_slab's_middle_in_r²SCAN": 11.2, "change_of_the_vacuum_level_from_the_clean_face's_in_r²SCAN_eV": 0.13}, "lines": [{"line": "O 1s", "atom": "O1", "which_is": "O in C2HF3O2, bonded to C, and to Si of the surface", "atoms_like_it_with_itself": 1, "bond_lengths_ang": {"C": [1.4], "surface Si": [1.67]}, "height_over_the_clean_face's_outermost_heavy_atom_ang": 1.2, "binding_energy_eV": {"r²SCAN": 536.78, "HSE06": 536.72, "PBEsol": 536.8}, "shifts": [{"from": "free CF3COOH's O bonded to C", "eV": {"HSE06": -2.77, "PBEsol": -2.68}, "initial-state_part_in_r²SCAN_eV": -0.09, "final-state_part_in_r²SCAN_eV": -2.6}], "in_r²SCAN": {"bader_charge_without_and_with_the_hole_e": [-1.4, -0.82], "species'_gain_of_bader_electrons_with_the_hole": 0.29, "correction_for_the_hole's_images_already_included_eV": 2.57}}, {"line": "C 1s", "atom": "C2", "which_is": "C in C2HF3O2, bonded to 2 O and C, and to Si of the surface", "atoms_like_it_with_itself": 1, "bond_lengths_ang": {"O": [1.4, 1.41], "C": [1.54], "surface Si": [1.97]}, "height_over_the_clean_face's_outermost_heavy_atom_ang": 1.5, "binding_energy_eV": {"r²SCAN": 292.52, "HSE06": 292.62, "PBEsol": 292.48}, "shifts": [{"from": "free CF3COOH's C bonded to 2 O and C", "eV": {"r²SCAN": -3.88, "HSE06": -4.03, "PBEsol": -3.76}, "initial-state_part_in_r²SCAN_eV": -0.9, "final-state_part_in_r²SCAN_eV": -2.98}], "in_r²SCAN": {"bader_charge_without_and_with_the_hole_e": [0.59, -0.14], "species'_gain_of_bader_electrons_with_the_hole": 0.34, "correction_for_the_hole's_images_already_included_eV": 2.67}}, {"line": "F 1s", "atom": "F3", "which_is": "F in C2HF3O2, bonded to C", "atoms_like_it_with_itself": 3, "bond_lengths_ang": {"C": [1.35]}, "height_over_the_clean_face's_outermost_heavy_atom_ang": 3.8, "binding_energy_eV": {"r²SCAN": 692.72, "HSE06": 692.7, "PBEsol": 692.67}, "shifts": [{"from": "free CF3COOH's F bonded to C", "eV": {"r²SCAN": -1.86, "HSE06": -1.92, "PBEsol": -1.86}, "initial-state_part_in_r²SCAN_eV": -0.28, "final-state_part_in_r²SCAN_eV": -1.58}], "in_r²SCAN": {"bader_charge_without_and_with_the_hole_e": [-0.66, 0.07], "species'_gain_of_bader_electrons_with_the_hole": 0.2, "range_of_the_like_atoms'_initial-state_shifts_from_this_one_eV": [-0.02, 0.04], "correction_for_the_hole's_images_already_included_eV": 3.13}}, {"line": "O 1s", "atom": "O4", "which_is": "O in C2HF3O2, bonded to H and C", "atoms_like_it_with_itself": 1, "bond_lengths_ang": {"H": [0.97], "C": [1.41]}, "height_over_the_clean_face's_outermost_heavy_atom_ang": 1.7, "binding_energy_eV": {"r²SCAN": 538.0, "HSE06": 537.98, "PBEsol": 537.97}, "shifts": [{"from": "free CF3COOH's O bonded to H and C", "eV": {"r²SCAN": -3.36, "HSE06": -3.4, "PBEsol": -3.35}, "initial-state_part_in_r²SCAN_eV": -1.16, "final-state_part_in_r²SCAN_eV": -2.2}], "in_r²SCAN": {"bader_charge_without_and_with_the_hole_e": [-1.17, -0.77], "species'_gain_of_bader_electrons_with_the_hole": 0.23, "correction_for_the_hole's_images_already_included_eV": 2.72}}, {"line": "C 1s", "atom": "C5", "which_is": "C in C2HF3O2, bonded to 3 F and C", "atoms_like_it_with_itself": 1, "bond_lengths_ang": {"F": [1.34, 1.34, 1.35], "C": [1.54]}, "height_over_the_clean_face's_outermost_heavy_atom_ang": 2.8, "doubt": "Its energy was slow to settle, probably as electrons drifted into a level that the hole pulls down. So every functional's value may include some or all of that transfer, and a measured line may be split, or lie higher. ", "binding_energy_eV": {"r²SCAN": 296.79, "HSE06": 297.0, "PBEsol": 296.59}, "shifts": [{"from": "free CF3COOH's C bonded to 3 F and C", "eV": {"r²SCAN": -2.35, "HSE06": -2.38, "PBEsol": -2.32}, "initial-state_part_in_r²SCAN_eV": -0.53, "final-state_part_in_r²SCAN_eV": -1.82}], "in_r²SCAN": {"bader_charge_without_and_with_the_hole_e": [1.85, 0.9], "species'_gain_of_bader_electrons_with_the_hole": 0.23, "correction_for_the_hole's_images_already_included_eV": 2.96}}, {"line": "Si 2p3/2", "atom": "Si6", "which_is": "surface Si bonded to H and 2 Si, and to O of the species", "atoms_like_it_with_itself": 1, "bond_lengths_ang": {"H": [1.49], "Si": [2.33, 2.37], "species O": [1.67]}, "height_over_the_clean_face's_outermost_heavy_atom_ang": 0.1, "binding_energy_eV": {"r²SCAN": 105.1, "HSE06": 105.15, "PBEsol": 105.09}, "shifts": [{"from": "the substrate's own line", "eV": {"r²SCAN": 1.25, "HSE06": 1.24, "PBEsol": 1.1}, "initial-state_part_in_r²SCAN_eV": 0.62, "final-state_part_in_r²SCAN_eV": 0.63}], "in_r²SCAN": {"bader_charge_without_and_with_the_hole_e": [1.39, 0.44], "correction_for_the_hole's_images_already_included_eV": 2.39}}, {"line": "Si 2p3/2", "atom": "Si7", "which_is": "surface Si bonded to H and 2 Si, and to C of the species", "atoms_like_it_with_itself": 1, "bond_lengths_ang": {"H": [1.49], "Si": [2.34, 2.36], "species C": [1.97]}, "height_over_the_clean_face's_outermost_heavy_atom_ang": 0.1, "binding_energy_eV": {"r²SCAN": 104.49, "HSE06": 104.55, "PBEsol": 104.52}, "shifts": [{"from": "the substrate's own line", "eV": {"r²SCAN": 0.64, "HSE06": 0.64, "PBEsol": 0.53}, "initial-state_part_in_r²SCAN_eV": 0.17, "final-state_part_in_r²SCAN_eV": 0.47}], "in_r²SCAN": {"bader_charge_without_and_with_the_hole_e": [1.13, -0.03], "correction_for_the_hole's_images_already_included_eV": 2.42}}], "agreement_of_the_functionals": {"shifts_whose_sign_they_agree_on": 7, "shifts_whose_sign_they_disagree_on": 0, "their_mean_span": "0.12 eV, or 5% of the shifts' mean size"}, "clean_face's_top_atoms'_binding_energies_in_r²SCAN_eV": ["Si bonded to H and 3 Si, 0.0 Å deep: 104.12", "Si bonded to 4 Si, 1.2 Å deep: 103.87"], "structure": {"about": "In Å, with z along the outward normal. The atoms with lines are numbered, and the rest of the species and the slab's nearest atoms follow.", "cell_ang": [[10.872, 0.0, 0.0], [0.0, 10.872, 0.0], [0.0, 0.0, 23.0]], "atoms": ["O1 0.00 0.00 0.00", "C2 0.41 -1.30 0.31", "F3 0.37 -0.63 2.59", "O4 -0.70 -2.14 0.55", "C5 1.18 -1.15 1.64", "Si6 -1.10 0.63 -1.09", "Si7 1.50 -2.16 -1.07", "F 1.61 -2.33 2.09", "F 2.23 -0.34 1.51", "H -1.18 -1.79 1.32", "H -2.03 1.47 -0.28", "H 2.43 -3.08 -0.35", "Si 0.22 1.97 -2.46", "Si 0.10 -3.47 -2.42", "Si 2.81 -0.69 -2.37", "Si -2.47 -0.82 -2.37", "H 4.16 0.80 0.20", "H -1.35 -4.81 0.18", "H -3.77 -2.29 0.22", "Si -1.71 -4.37 -1.20", "Si -3.39 -2.65 -1.18", "Si 3.73 1.13 -1.18"]}, "run_times": ["the ground state of a slab in VASP, in PBEsol and then r²SCAN, with its answer to a field (88 atoms): 500 s on 16 vCPUs (AMD EPYC).", "the ground state of a slab in VASP, in PBEsol and then r²SCAN and then HSE06 (88 atoms): 615 s on 16 vCPUs (AMD EPYC).", "a core hole of a slab in VASP, in PBEsol and then r²SCAN, 7 runs (88 atoms): 187 to 523 s each on 16 vCPUs (AMD EPYC, Intel Xeon).", "a core hole of a slab in VASP, in PBEsol and then r²SCAN and then HSE06, 7 runs (88 atoms): 285 to 506 s each on 16 vCPUs (AMD EPYC)."]}